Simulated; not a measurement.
{"formula": "Cs2KBi2Br9", "space_group": "P-3m1", "property": "orbital make-up of the electronic states", "method": {"name": "r²SCAN+rVV10, with Löwdin's projections of the states", "program": "our DFT code", "known_error": "In our tests on 61 crystals, our DFT code and VASP agreed within 0.05 eV on a centre and 1 point on a share nine times in ten, but another choice of orbitals often changes a share by 10 to 60% of itself, and typically moves a centre by 0.1 eV, or by 0.3 for an early metal's d and 0.7 for a metal's p."}, "notes": ["Our DFT code projects the states on free atoms' orbitals, made orthogonal by Löwdin's method, and our own script averages over energy, so counts and shares are approximate.", "A shell's centre is the mean energy of the middle 80% of its filled states, over all its element's atoms, and its marks are the means around their 10% and 90% points. Its count includes its share of the bonds, so a formally empty shell has one too.", "Energies are from the valence-band top, and states are counted down to −17 eV. A shell may have gaps between its marks, so its centre is a mean and needn't be a level. Weight in a distant band can pull a mark far out, and the centre too.", "The shares of the highest filled and the lowest empty state are means over any states that are degenerate with them. Those within 0.3 eV can differ, since a flatter band nearby can outweigh that state.", "The rest of the states lies in shells that aren't named, such as most elements' outer s, or in no orbital, as between the atoms. Most metals' empty p shells aren't projected on, so their neighbours' counts and shares take in part of that weight.", "The empty d shell of Cs isn't projected on, so the other atoms' shares take in part of that weight.", "These states are calculated without spin–orbit coupling, which would split Bi 6p, Br 4p and Cs 5p.", "The remaining notes are on the crystal's structure and ground state.", "Without spin–orbit coupling, the gap in r²SCAN+rVV10 of a compound of Pb, Bi or Po can be far wider than the real one, as it is in PbTe and Bi₂Te₃.", "With spin–orbit coupling a gap in r²SCAN+rVV10 is usually too narrow, so it needn't be nearer the real one than the gap without."], "structure": {"cell": {"a": 7.851, "c": 9.796}, "sites": [["Cs", "2d", "1/3", "2/3", 0.3365], ["K", "1a", 0, 0, 0], ["Bi", "2d", "1/3", "2/3", 0.8068], ["Br", "3e", 0.5, 0, 0], ["Br", "6i", 0.1621, 0.8379, 0.6611]], "relaxed_in": "r²SCAN+rVV10", "starting_structure": "a calculated one, made by putting other elements into a structure from the Materials Project or the Crystallography Open Database and relaxing it with the learned potential PET-OMat"}, "values": {"filled_shells": {"Cs 5p": {"electrons_per_atom": 6.0, "centre_eV": -7.11, "lower_mark_eV": -7.1, "upper_mark_eV": -7.1}, "K 3p": {"electrons_per_atom": 6.0, "centre_eV": -13.23, "lower_mark_eV": -13.2, "upper_mark_eV": -13.2}, "Bi 6s": {"electrons_per_atom": 2.0, "centre_eV": -9.48, "lower_mark_eV": -13.4, "upper_mark_eV": -2.4}, "Bi 6p": {"electrons_per_atom": 2.1, "centre_eV": null, "lower_mark_eV": null, "upper_mark_eV": -2.2}, "Br 4p": {"electrons_per_atom": 5.5, "centre_eV": -1.6, "lower_mark_eV": -3.3, "upper_mark_eV": -0.7}}, "shares_within_0.3_eV_of_the_valence_band_top_percent": {"Br 4p": 82, "Bi 6s": 15, "Bi 6p": 2, "the rest": 1}, "shares_within_0.3_eV_of_the_conduction_band_bottom_percent": {"Bi 6p": 66, "Br 4p": 23, "Bi 6s": 1, "the rest": 10}, "shares_of_the_highest_filled_state_percent": {"Br 4p": 82, "Bi 6s": 17, "the rest": 1}, "shares_of_the_lowest_empty_state_percent": {"Bi 6p": 67, "Br 4p": 20, "Bi 6s": 1, "the rest": 12}}, "ground_state": {"method": "r²SCAN+rVV10", "program": "our DFT code", "energy_above_hull_meV_per_atom": 28, "magnetic_order": "none"}, "notes_on_the_results": {"notes": ["Part of Bi 6p lies far down, among the s bands, which pull its lower mark down to −13.5 eV, and can pull its centre too, which comes out at −4.30 eV, so neither is given as a value.", "The highest energy at which Cs 5p holds most of the states is −7.05 eV, and the next band begins 2.90 eV above that. The highest energy at which K 3p holds most of the states is −13.20 eV, and the next band begins 3.00 eV above that."]}, "run_times": {"this_property": ["Our DFT code, r²SCAN+rVV10 single point with density of states (14 atoms, 48 k-points, 384-point k-mesh for the density of states): 17 s on 16 vCPUs (AMD EPYC)."]}}